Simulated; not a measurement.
{"material": "amorphous SiO₂/largely crystalline HfO₂ with an oxide layer of 75% In and 25% V", "family": "dipole layers between amorphous silica and largely crystalline hafnia", "design": {"dopant": "In", "codopant": "V", "share": 25}, "added_cations_1e14_per_cm2": {"In": 5.44, "V": 1.81}, "method": "Learned potentials made this structure. NEP89 quenched the two films, and PET-MAD relaxed them, and then, with every mass set to 25 u, melted the middle of the stack at 5000 K, held it at 3200 K for 4.5 ps, cooled it to 1400 K in 9 ps and then to 100 K, and relaxed it. r²SCAN at 500 eV (PAW, Γ point, dipole correction) then relaxed it for up to 12 steps, towards 0.12 eV/Å. Atoms tagged 0 stayed where the potentials put them, and those tagged 2 moved as one body. The undoped stacks' and crystalline oxides' values were calculated beforehand in the DFT code, with the same PAW files. A threshold shift is the vacuum step of a blank, which is the same stack with a layer of HfO₂, less this stack's.", "check_against_measurements": "This method missed its check: for six elements, differences between mean shifts were 0.32 V off, where 0.25 was allowed and predicting no change gives 0.44. That supports a large change's direction, and not its size. The other quantities are unchecked. No measured shift was compared for In. No measured shift was compared for V.", "limits": "There is no silicon channel, gate metal or fixed charge, and the layer was put at the interface by hand. The potentials have no explicit long-range electrostatics. PET-MAD's energies favour large dipoles more than r²SCAN's do, so it probably exaggerates differences between layers. The slab's free faces can set its gap. The melt's height is fixed by an assumed volume for each oxide, which the added thickness mostly repeats.", "note": "This is one small glass. Its step scatters from glass to glass by 0.6 to 1.2 V, depending on the layer, so only the mean of many is a prediction. A state's shares are as the DFT code divides it among the atoms, and another division would give other shares.", "zero_of_the_shifts": "The blank only adds HfO₂ to HfO₂, which should shift nothing, yet its vacuum step lies 0.26 ± 0.05 V from that of the stack with no layer, for an unknown cause. So the zero of these shifts is unsure by about that much, and those from the blank were mostly more negative than the measured ones. This layer's mean shift is negative from the blank and positive from the stack with no layer, so the calculation doesn't show which way it moves a threshold.", "threshold_shift_of_all_cells_V": {"mean": -0.093, "standard_error": 0.066, "cells": 123, "mean_from_the_stack_with_no_layer": 0.174}, "r2SCAN": {"vacuum_step_hafnia_less_silica_eV": -1.52, "slab_gap_eV": 2.046, "highest_filled_state_shares": {"Si": 0.0, "O": 0.94, "Hf": 0.05, "In": 0.0, "V": 0.0}, "lowest_empty_state_shares": {"Si": 0.0, "O": 0.24, "Hf": 0.03, "In": 0.01, "V": 0.73}, "threshold_shift_V": -0.784, "largest_force_left_eV_per_angstrom": 0.1, "dopants": {"In": {"effective_coordination_number": 4.83, "oxygen_bond_angstrom": 2.125, "share_of_its_oxygens_on_Si": 0.41, "share_of_its_oxygens_on_Hf": 0.67}, "V": {"effective_coordination_number": 4.65, "oxygen_bond_angstrom": 1.781, "share_of_its_oxygens_on_Si": 0.1, "share_of_its_oxygens_on_Hf": 0.8}}, "Si_O_Si_bridges": 41, "oxygens_on_one_Si": 14, "O_O_bonds": 0}, "structure_from_the_learned_potentials": {"cell_angstrom": [10.5, 10.5, 29.0], "elements": "Si O Si Si Si O O Si O O Si O O O O O Si O Si O O O O Si O Si Si O O O O Si O O O Si Si Si O O O Si Si Si Si O Si O O O O O O Si O O Si O O O O O O O O O Si O O Si O O Hf Hf O O O O Hf O Hf O O O O O O O Hf O O O O Hf Hf O O O Hf Hf O O Hf Hf O O O Hf O O O O O O O Hf Hf O Hf O O O O O O O O Hf O Hf O Hf Hf O O Hf O Hf O Hf O Hf Hf O In O O O In O O O In O O O In O O In O V O In V O", "tags": "0001010000011000011101010110001101000011101101101010110000110100111010112122212111221112112122221221222122112211222122111122111212112112212211111111111111111111111111", "positions_angstrom": [[4.517, 4.554, 6.107], [3.075, 4.313, 6.8], [4.161, 9.939, 6.124], [5.369, 8.737, 12.526], [8.043, 7.101, 6.19], [4.101, 0.784, 10.222], [4.951, 3.144, 5.451], [3.866, 0.668, 8.605], [1.1, 3.578, 8.467], [8.564, 9.489, 8.556], [5.426, 1.963, 6.468], [8.522, 10.03, 11.064], [9.767, 1.723, 12.096], [9.339, 2.092, 8.195], [1.422, 2.11, 6.36], [8.844, 5.83, 5.593], [1.598, 0.598, 6.941], [7.313, 5.93, 12.005], [4.153, 0.978, 11.855], [8.233, 7.449, 10.097], [9.036, 8.365, 6.252], [3.276, 5.447, 13.217], [6.899, 2.22, 7.033], [8.136, 1.147, 14.915], [2.257, 0.732, 8.419], [5.915, 4.891, 16.357], [8.972, 8.874, 10.001], [7.51, 6.721, 7.687], [4.508, 1.939, 7.822], [8.569, 0.456, 6.299], [8.412, 2.705, 14.483], [0.226, 8.222, 12.059], [5.689, 4.797, 7.214], [9.497, 7.268, 12.533], [2.621, 10.382, 5.905], [6.006, 6.187, 7.986], [9.541, 4.578, 6.309], [8.461, 1.982, 6.814], [5.979, 6.084, 9.611], [5.114, 5.032, 17.799], [0.021, 8.482, 10.445], [9.264, 9.726, 7.088], [8.687, 5.937, 12.884], [2.934, 7.029, 13.282], [1.624, 3.633, 6.914], [0.017, 9.704, 12.718], [9.262, 0.189, 12.347], [5.227, 0.574, 5.653], [5.168, 4.096, 15.078], [0.638, 4.596, 6.05], [9.466, 4.471, 12.665], [5.017, 7.252, 7.265], [8.231, 0.213, 13.583], [6.873, 6.876, 10.723], [9.304, 4.631, 7.942], [4.519, 5.859, 5.116], [5.155, 7.275, 5.639], [0.322, 10.137, 7.133], [3.929, 8.005, 12.496], [4.574, 2.419, 12.449], [6.736, 7.377, 5.255], [3.068, 7.402, 14.894], [4.384, 8.617, 5.218], [4.37, 9.854, 7.764], [6.138, 8.339, 13.868], [9.614, 3.599, 10.349], [8.981, 3.124, 11.756], [8.979, 3.137, 5.792], [1.516, 7.458, 12.604], [10.008, 3.449, 8.827], [6.092, 8.191, 11.197], [7.404, 2.98, 11.876], [3.59, 2.835, 22.364], [1.935, 6.588, 19.753], [8.833, 1.424, 21.878], [3.592, 1.463, 23.838], [1.842, 3.953, 22.061], [2.271, 7.481, 17.923], [0.091, 2.839, 22.359], [8.258, 7.156, 17.921], [5.307, 1.278, 19.741], [7.095, 7.87, 20.164], [5.338, 1.425, 21.878], [3.588, 6.723, 23.809], [8.589, 5.899, 14.516], [10.373, 3.907, 16.869], [0.194, 10.486, 20.241], [1.845, 9.21, 22.05], [5.332, 6.452, 19.631], [3.557, 0.056, 19.844], [7.09, 4.284, 23.882], [5.268, 7.859, 18.16], [3.587, 4.281, 23.884], [0.093, 8.093, 22.33], [5.338, 5.431, 23.448], [8.838, 3.95, 22.067], [7.138, 8.954, 16.337], [3.596, 9.519, 23.868], [8.843, 0.169, 23.456], [0.002, 9.922, 16.882], [5.338, 3.951, 22.072], [0.092, 4.284, 23.876], [7.093, 8.09, 22.334], [3.38, 3.87, 18.444], [0.089, 6.723, 23.802], [5.336, 6.678, 21.856], [6.988, 5.362, 19.805], [8.752, 6.505, 19.774], [5.347, 9.208, 22.053], [1.842, 6.683, 21.852], [5.456, 10.388, 18.17], [9.159, 2.244, 18.353], [7.087, 1.465, 23.839], [0.094, 9.521, 23.868], [0.092, 1.464, 23.829], [9.013, 0.892, 19.85], [3.594, 8.091, 22.331], [7.087, 6.724, 23.81], [3.547, 9.171, 18.353], [3.553, 7.889, 20.151], [9.449, 4.73, 19.201], [6.92, 2.565, 20.179], [8.834, 6.68, 21.852], [7.097, 9.52, 23.873], [3.896, 9.654, 16.32], [3.581, 2.612, 20.199], [1.674, 10.198, 18.028], [1.842, 5.431, 23.44], [0.087, 7.387, 20.1], [7.087, 2.837, 22.365], [0.191, 2.565, 20.253], [7.079, 9.108, 18.468], [8.84, 5.431, 23.443], [2.858, 4.617, 16.535], [7.134, 0.06, 19.925], [5.345, 0.169, 23.457], [1.846, 1.427, 21.876], [8.202, 7.359, 15.996], [8.842, 9.208, 22.05], [1.846, 0.169, 23.454], [1.078, 5.285, 14.76], [1.762, 1.087, 19.785], [2.917, 4.103, 14.654], [1.434, 4.838, 18.877], [1.566, 6.646, 16.193], [5.171, 10.342, 12.409], [9.211, 0.642, 15.971], [2.691, 0.661, 12.644], [7.578, 3.716, 18.629], [9.037, 9.839, 18.295], [6.5, 1.298, 15.144], [4.803, 2.366, 17.969], [5.076, 8.133, 15.605], [10.249, 8.05, 16.135], [6.267, 6.415, 15.876], [7.321, 4.17, 16.682], [4.891, 1.001, 16.39], [3.668, 5.335, 19.845], [1.288, 2.773, 14.096], [9.933, 4.026, 14.834], [1.279, 0.166, 15.173], [0.156, 3.501, 18.469], [3.453, 1.934, 15.067], [6.238, 2.89, 13.565], [2.096, 1.23, 14.211], [1.69, 2.466, 18.209]]}, "structure_after_r2SCAN": {"cell_angstrom": [10.5, 10.5, 29.0], "elements": "Si O Si Si Si O O Si O O Si O O O O O Si O Si O O O O Si O Si Si O O O O Si O O O Si Si Si O O O Si Si Si Si O Si O O O O O O Si O O Si O O O O O O O O O Si O O Si O O Hf Hf O O O O Hf O Hf O O O O O O O Hf O O O O Hf Hf O O O Hf Hf O O Hf Hf O O O Hf O O O O O O O Hf Hf O Hf O O O O O O O O Hf O Hf O Hf Hf O O Hf O Hf O Hf O Hf Hf O In O O O In O O O In O O O In O O In O V O In V O", "tags": "0001010000011000011101010110001101000011101101101010110000110100111010112122212111221112112122221221222122112211222122111122111212112112212211111111111111111111111111", "positions_angstrom": [[4.517, 4.554, 6.107], [3.075, 4.313, 6.8], [4.161, 9.939, 6.124], [5.289, 8.691, 12.51], [8.043, 7.101, 6.19], [4.084, 0.746, 10.218], [4.951, 3.144, 5.451], [3.866, 0.668, 8.605], [1.1, 3.578, 8.467], [8.564, 9.489, 8.556], [5.426, 1.963, 6.468], [8.412, 9.999, 11.043], [9.625, 1.698, 12.072], [9.339, 2.092, 8.195], [1.422, 2.11, 6.36], [8.844, 5.83, 5.593], [1.598, 0.598, 6.941], [7.215, 5.938, 11.985], [4.054, 0.93, 11.846], [8.184, 7.429, 10.082], [9.036, 8.365, 6.252], [3.125, 5.393, 13.113], [6.899, 2.22, 7.033], [7.949, 1.134, 14.846], [2.257, 0.732, 8.419], [5.732, 4.853, 16.265], [8.911, 8.859, 9.994], [7.51, 6.721, 7.687], [4.508, 1.939, 7.822], [8.569, 0.456, 6.299], [8.239, 2.681, 14.373], [0.126, 8.224, 12.061], [5.689, 4.797, 7.214], [9.411, 7.254, 12.539], [2.621, 10.382, 5.905], [6.006, 6.187, 7.986], [9.541, 4.578, 6.309], [8.461, 1.982, 6.814], [5.928, 6.087, 9.602], [4.919, 5.005, 17.696], [-0.047, 8.487, 10.45], [9.264, 9.726, 7.088], [8.587, 5.921, 12.855], [2.835, 6.98, 13.213], [1.624, 3.633, 6.914], [-0.115, 9.699, 12.729], [9.124, 0.168, 12.329], [5.227, 0.574, 5.653], [4.979, 4.086, 14.98], [0.638, 4.596, 6.05], [9.344, 4.454, 12.619], [5.017, 7.252, 7.265], [8.059, 0.176, 13.532], [6.81, 6.89, 10.706], [9.304, 4.631, 7.942], [4.519, 5.859, 5.116], [5.155, 7.275, 5.639], [0.322, 10.137, 7.133], [3.876, 7.909, 12.433], [4.45, 2.377, 12.43], [6.736, 7.377, 5.255], [2.945, 7.33, 14.829], [4.384, 8.617, 5.218], [4.37, 9.854, 7.764], [6.042, 8.268, 13.852], [9.6, 3.585, 10.342], [8.871, 3.109, 11.702], [8.979, 3.137, 5.792], [1.433, 7.48, 12.567], [10.008, 3.449, 8.827], [6.047, 8.217, 11.172], [7.288, 2.993, 11.769], [3.366, 2.82, 22.251], [1.715, 6.565, 19.645], [8.609, 1.409, 21.765], [3.368, 1.448, 23.725], [1.618, 3.938, 21.948], [2.057, 7.46, 17.812], [-0.133, 2.823, 22.246], [8.054, 7.151, 17.804], [5.095, 1.267, 19.632], [6.872, 7.849, 20.049], [5.114, 1.409, 21.765], [3.363, 6.707, 23.696], [8.448, 5.862, 14.476], [10.183, 3.863, 16.781], [-0.019, 10.484, 20.143], [1.621, 9.194, 21.937], [5.118, 6.428, 19.517], [3.354, 0.039, 19.735], [6.866, 4.268, 23.769], [5.052, 7.835, 18.025], [3.362, 4.265, 23.771], [-0.131, 8.078, 22.217], [5.114, 5.416, 23.334], [8.614, 3.935, 21.954], [6.939, 8.972, 16.255], [3.372, 9.504, 23.755], [8.619, 0.153, 23.342], [-0.201, 9.902, 16.796], [5.114, 3.936, 21.959], [-0.132, 4.268, 23.764], [6.869, 8.074, 22.221], [3.169, 3.853, 18.342], [-0.135, 6.708, 23.689], [5.112, 6.663, 21.743], [6.778, 5.345, 19.707], [8.541, 6.492, 19.661], [5.123, 9.192, 21.94], [1.618, 6.667, 21.738], [5.257, 10.377, 18.066], [8.939, 2.231, 18.264], [6.863, 1.45, 23.726], [-0.13, 9.505, 23.755], [-0.132, 1.449, 23.716], [8.79, 0.868, 19.749], [3.37, 8.075, 22.218], [6.863, 6.708, 23.697], [3.321, 9.157, 18.25], [3.334, 7.876, 20.032], [9.245, 4.735, 19.077], [6.706, 2.546, 20.074], [8.61, 6.664, 21.739], [6.873, 9.504, 23.76], [3.69, 9.631, 16.221], [3.36, 2.594, 20.094], [1.462, 10.179, 17.94], [1.618, 5.416, 23.327], [-0.131, 7.37, 19.991], [6.863, 2.821, 22.252], [-0.02, 2.562, 20.136], [6.874, 9.098, 18.371], [8.616, 5.415, 23.33], [2.665, 4.575, 16.429], [6.912, 0.035, 19.836], [5.121, 0.153, 23.344], [1.622, 1.411, 21.763], [7.994, 7.374, 15.88], [8.618, 9.193, 21.938], [1.621, 0.154, 23.341], [0.911, 5.25, 14.652], [1.559, 1.069, 19.682], [2.754, 4.066, 14.556], [1.228, 4.817, 18.782], [1.37, 6.615, 16.084], [5.039, 10.291, 12.446], [9.03, 0.65, 15.902], [2.562, 0.615, 12.572], [7.375, 3.708, 18.529], [8.83, 9.828, 18.203], [6.324, 1.3, 15.067], [4.572, 2.34, 17.862], [4.899, 8.096, 15.567], [10.048, 8.047, 16.035], [6.1, 6.373, 15.796], [7.119, 4.098, 16.568], [4.709, 0.968, 16.287], [3.458, 5.326, 19.736], [1.121, 2.728, 13.986], [9.777, 3.976, 14.767], [1.095, 0.162, 15.116], [-0.047, 3.47, 18.387], [3.265, 1.902, 14.984], [6.125, 2.924, 13.479], [1.923, 1.194, 14.125], [1.487, 2.443, 18.105]]}, "run_times": ["melt and quench of 2 cells with the learned potential PET-MAD, 64 runs (166 atoms): 2,128 to 5,548 s each on 4 vCPUs (AMD EPYC, Intel Xeon).", "r²SCAN relaxation, 127 runs (166 atoms): 118 to 1,987 s each on 16 vCPUs (AMD EPYC, Intel Xeon).", "HSE06 single point, 4 runs (166 atoms): 522 to 996 s each on 16 vCPUs (AMD EPYC, Intel Xeon)."]}